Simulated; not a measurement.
{"formula": "MgTa2O6", "space_group": "Pmn2_1", "property": "elastic stiffness", "method": {"name": "r²SCAN, from the stresses under strains of about 1% with the atoms relaxed, at 0 K", "program": "dft", "known_error": "In our tests of r²SCAN on semiconductors and insulators without moments, the bulk modulus was typically 6% from the measured one (167 crystals), and the shear modulus 4%, mostly too high (57)."}, "notes": ["The constants are the independent ones, in Voigt's notation, with x along a and y in the plane of a and b.", "The first three moduli are a polycrystal's, as Hill's means of Reuss's and Voigt's bounds, and they give the sound speeds and the Debye temperature. The hydrostatic bulk modulus is a single crystal's, in the limit of zero pressure. The minimum conductivity is Cahill's estimate of what vibrations alone would carry in the same solid fully disordered, at high temperature, and isn't the crystal's.", "An elastically stable crystal can still have unstable vibrations.", "The values leave out spin–orbit coupling.", "The remaining notes are on the crystal's structure and ground state.", "In a wide-gap oxide of Ti, V, Nb, Ta, Mo or W, the gap in r²SCAN is typically 0 to 15% below the measured edge of absorption, by our tests."], "structure": {"cell": {"a": 7.501, "b": 5.493, "c": 5.149}, "sites": [["Mg", "2a", 0, 0.1768, 0], ["Ta", "4b", 0.2475, 0.7387, 0.0233], ["O", "2a", 0, 0.2713, 0.3865], ["O", "2a", 0, 0.7882, 0.1299], ["O", "4b", 0.1827, 0.4356, 0.8545], ["O", "4b", 0.1919, 0.9777, 0.7609]], "relaxed_in": "r²SCAN", "starting_structure": "a calculated one from the Alexandria database"}, "values": {"bulk_modulus_GPa": 145, "shear_modulus_GPa": 91.5, "young_modulus_GPa": 227, "poisson_ratio": 0.24, "elastically_stable": true, "elastic_constants_GPa": {"C11": 408, "C12": 51.5, "C13": 54.7, "C22": 286, "C23": 95.9, "C33": 223, "C44": 93.4, "C55": 76.2, "C66": 70.6}, "density_g_per_cm3": 7.55, "hydrostatic_bulk_modulus_GPa": 142, "bulk_modulus_bounds_GPa": [142, 147], "shear_modulus_bounds_GPa": [87.2, 95.7], "universal_anisotropy_index": 0.52, "bulk_over_shear_modulus": 1.58, "young_moduli_along_x_y_z_GPa": [391, 243, 188], "linear_compressibilities_along_x_y_z_per_TPa": [1.76, 2.13, 3.13], "longitudinal_sound_speed_km_per_s": 5.94, "transverse_sound_speed_km_per_s": 3.48, "mean_sound_speed_km_per_s": 3.86, "debye_temperature_K": 505, "minimum_lattice_thermal_conductivity_W_per_m_K": 1.4}, "measured": ["Measured on MgTa2O6 (P42/mnm): bulk modulus 205.8 GPa (powder, high-pressure synchrotron X-ray diffraction)."], "ground_state": {"method": "r²SCAN", "program": "dft", "energy_above_hull_meV_per_atom": 77, "magnetic_order": "none"}, "notes_on_the_results": {"notes": ["The remaining notes are on the crystal's structure and ground state.", "The crystal lies 77 meV per atom above another structure of this formula, one built by analogy with a form of CdTa₂O₆, in space group Pbcn.", "Another structure of this formula, a measured one (COD 2002433) in space group P4_2/mnm, lies 71 meV per atom below the crystal."]}, "run_times": {"this_property": ["r²SCAN relaxation in a fixed cell for the elastic constants, 7 runs (18 atoms, 96 k-points): from 6 s (3 steps) to 51 s (6 steps) on 16 vCPUs, summing to 3.5 min."]}}